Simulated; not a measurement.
{"formula": "Er(OH)3", "space_group": "P6_3/m", "property": "large polarons", "method": {"name": "r²SCAN, by Fröhlich's model and Feynman's solution of it, from the band masses, the Born charges and the vibrations at Γ", "program": "our DFT code", "known_error": "In our tests on six simple semiconductors and halides, the electrons' coupling lay within 20% of the value that follows from measurements in five (listed by Devreese, arXiv:cond-mat/0004497) and was half of it in CuCl (whose measured phonon we took from memory), and holes, edges of d or f bands and compounds of Pb, Bi or Po weren't tested; none of those tests used our PAW files with 4f in the core."}, "notes": ["With 4f held in the core, the band edges are those of the other electrons, and the real crystal may have a 4f level between them.", "Masses are in electron masses, at the polar phonons' energy from each band edge, and α is the Fröhlich coupling. The model leaves out short-range forces, which can trap a carrier whatever its α.", "The remaining notes are on the crystal's structure and ground state.", "Er is calculated as trivalent, with its 4f electrons held in the core, so their moment and levels are left out. Its PAW file is pslibrary's, regenerated with an added f projector that was set by agreement with VASP.", "The gap in r²SCAN is usually too narrow, but the 4f levels that are left out, above all Pr's and Tb's, can really lie inside a wide gap, and make the real one narrower still."], "caution": "Some of these results are doubtful; see the notes after them.", "values": {"electron_frohlich_coupling": 2.86, "electron_polaron_binding_meV": 186, "electron_polaron_mass_m_e": 1.1, "hole_frohlich_coupling": 4.22, "hole_polaron_binding_meV": 276, "hole_polaron_mass_m_e": null, "mean_longitudinal_polar_phonon_meV": 63}, "structure": {"cell": {"a": 6.216, "c": 3.474}, "sites": [["Er", "2c", "1/3", "2/3", 0.25], ["O", "6h", 0.3968, 0.0848, 0.25], ["H", "6h", 0.277, 0.1397, 0.25]], "relaxed_in": "r²SCAN", "starting_structure": "a measured one from the Crystallography Open Database"}, "ground_state": {"method": "r²SCAN", "program": "our DFT code", "energy_above_hull_meV_per_atom": 0, "magnetic_order_without_4f_moments": "none"}, "notes_on_the_results": {"notes": ["ε∞ is 3.14 and ε₀ is too large to be sure of, and 1/ε∞ − 1/ε₀, as a mean over directions, is 0.253. The longitudinal polar modes that screen most lie between 42 and 98 meV.", "Electrons, at Γ: the conductivity mass is 0.58, and α uses ⟨√m⟩² = 0.57. Summed over the polar modes, α is 2.86, and with a mean phonon of 62 meV the length √(ħ/2mω) is 10.4 Å. The polaron is bound by 186 meV, and its mass is 1.1.", "Holes, at Γ: the conductivity mass is 1.2, and α uses ⟨√m⟩² = 1.3. Summed over the polar modes, α is 4.22, and with a mean phonon of 61 meV the length √(ħ/2mω) is 7.0 Å. The polaron is bound by 276 meV, and its mass is 4.2. With the band's anisotropy, the coupling adds to the polaron's mass, to first order, as α = 5.21 would in a round band. By direction and band, the masses run from about 0.51 to 2.1 or more, so one mass stands for them only roughly. The band is no ellipsoid, and by a rough estimate its warping could change the polaron's mass by over a fifth. So the polaron's mass counts as no value.", "Each band within 0.12 eV of an edge is calculated out to 0.4 Å⁻¹ from it, and interpolated smoothly between the calculated directions. The conductivity mass is from the carriers' mean squared speed in those bands, by Boltzmann's weights. Their kT is set to two fifths of the phonons' energy, so that a parabolic band's current would be carried at that energy.", "For the coupling and the range of masses, a band is taken as a parabola in each direction, which understates α and the polaron's mass where it flattens further out. Where it doesn't reach the phonons' energy, the parabola is fitted where it comes nearest to that, and is rough. In the coupling, a split-off band counts by its Boltzmann factor at 300 K, or is left out if it's over 0.04 eV away and flat in some direction. A polaron's mass is the conductivity mass times the factor that Feynman's whole solution gives for the ellipsoid that best fits its band.", "The remaining notes are on the crystal's structure and ground state.", "Learned potentials relaxed some other structures of this formula and put them higher, and DFT didn't calculate them, so one may still be lower."]}, "run_times": {"this_property": ["Our DFT code, r²SCAN DFPT Γ-point phonons, permittivity and Born charges with their ground state (14 atoms, 112 k-points): 75 s on 16 vCPUs (AMD EPYC).", "Our DFT code, r²SCAN single point with band energies (14 atoms, 112 k-points, bands at 49 k-points): 9 s on 4 vCPUs (AMD EPYC).", "Together these used 21 vCPU-minutes."]}}